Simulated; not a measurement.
{"fragment": "SiI3OC(CH3)(CHC(CH3)(O))", "formula": "SiC5H7O2I3", "face": "CoSi₂(110)", "about": "Part of a network of reactions for the thermal atomic layer deposition of CoSi2 on itself. The slab was cut from the crystal at rev-vdW-DF2's lattice (a = 5.349 Å), and is 7.6 Å thick, with its lowest 60% of atoms held and Co and Si outermost. In rev-vdW-DF2 its surface energy is 16% above that of the lowest face that was tried, (111), at chemical potentials midway between those of the film's equilibria with its two neighbouring solids. In rev-vdW-DF2's tests of this slab with Cl, CO and an adatom, a finer k-mesh than the energies' moved an energy of adsorption by up to 0.03 eV (1.8%), a wider cell (where the site was the same) by 0.02 eV (1.3%), and more held layers by 0.03 eV (1.8%), where the percentages are of those energies' mean size.", "method": "Plane-wave PAW DFT. rev-vdW-DF2 made the structures and vibrations, from starts that learned potentials proposed, and r²SCAN+rVV10, optB88-vdW and RPBE are single points on those structures. optB88-vdW is close kin to rev-vdW-DF2, so their agreement shows little, and RPBE has no dispersion, so it binds large fragments too weakly. A star marks what is adsorbed. Each fragment is alone in its cell on a clean face, where a film that grows is crowded and rough. Energies are electronic, with no zero-point energy unless they say so. The slab is Co40Si80, with its lowest 72 atoms held, in a cell of 1.62 nm² by 27.5 Å, with a dipole correction. Its k-mesh is 2×2 shifted for structures and 2×2 shifted for energies, which are extrapolated from a Gaussian smearing of 0.2 eV. Each energy had a search for lower electronic states. rev-vdW-DF2's also tested for a magnet, and the other methods have spin only where it found one. Free molecules and solids were relaxed in rev-vdW-DF2 too, in cells and meshes of their own, and each method has one cutoff for them and the slab. Atoms count as bonded within 1.22 times the sum of their covalent radii plus 0.1 Å, and hollows of different stacking aren't told apart. Wavenumbers are with the slab held still, so by the reduced mass the stretch of a bond to one of its atoms is too low, by up to about half where that atom is much the lighter.", "search": "The learned potential PET-MAD relaxed 112 starts, which were made by bringing the free molecule down onto the face, so a form that lies behind a barrier isn't among them. It then tried 96 changes to the lowest. Another learned potential relaxed 144 more starts. DFT relaxed 4 of the proposed structures.", "known_errors": ["Against 9 binding energies of H, O and small molecules on Ru, Rh and Ir, derived from measurements, the mean absolute error was 0.33 eV (29% of the mean size) in rev-vdW-DF2, 0.49 (43%) in r²SCAN+rVV10, 0.33 (29%) in optB88-vdW and 0.29 (25%) in RPBE. In rev-vdW-DF2, all of them were too strong. RPBE's error is mostly that of NH₃ and two alkanes, which it binds too weakly or not at all. In rev-vdW-DF2, 7 differences between them of over 0.2 eV (0.61 on average) were 25% off, and 100% had the right sign. So rev-vdW-DF2 missed our pass mark (0.2 eV and 25%, with differences under 50% off and 85% right in sign). Trends between faces are barely tested. No measured case had a halogen, a precursor or a large ligand, or was on Mo or a compound.", "A random 75 early fragments were searched again, about three times as hard and from another seed. In rev-vdW-DF2 that found a state over 0.1 eV lower (3% of a mean formation energy) in 6 of them, by at most 0.8 eV. The larger ones among them had had about 50 to 65 starts on PET-MAD, where later ones have 112."], "first_starts_that_became_something_else_on_PET-MAD": {"cyclo[C(CH3)CHC(CH3)OSiI2O]* + I*": 5, "cyclo[C(CH3)CHC(CH3)OSiIO]* + 2 I*": 5, "cyclo[C(CH3)CHC(CH3)OSiI3O]*": 1}, "adsorption_energy_eV": {"reaction": "SiI3OC(CH3)(CHC(CH3)(O))(g) → SiI3OC(CH3)(CHC(CH3)(O))*", "rev-vdW-DF2": -2.17, "r²SCAN+rVV10": -2.6, "optB88-vdW": -2.21, "RPBE": 0.17, "range": "2.77 eV, 155% of their mean size (0.43 eV without RPBE)", "signs": "differ, but only by RPBE's"}, "formation_energy_eV": {"reaction": "5 CH4(g) + 2 H2O(g) + SiH4(g) + 3 HI(g) → SiI3OC(CH3)(CHC(CH3)(O))* + 12 H2(g)", "rev-vdW-DF2": 0.73, "r²SCAN+rVV10": 0.9, "optB88-vdW": 0.49, "RPBE": 4.6, "range": "4.11 eV, 245% of their mean size (0.41 eV without RPBE)", "signs": "agree"}, "desorption": {"about": "Whole, by detailed balance with an ideal gas, assuming that every collision sticks with no barrier, on 15 sites a nm². It may react sooner. The adsorbate's atoms vibrate harmonically on a rigid slab, with imaginary modes and those under 50 cm⁻¹ raised to that, which understates the entropy of what is loosely bound.", "°C": [200, 300, 400], "rev-vdW-DF2_zero_point_change_on_adsorbing_eV": -0.01, "free_energy_of_adsorption_at_10_Pa_eV": {"rev-vdW-DF2": [-0.54, -0.19, 0.14], "r²SCAN+rVV10": [-0.96, -0.62, -0.28], "optB88-vdW": [-0.57, -0.23, 0.11]}, "log10_rate_constant_per_s": {"rev-vdW-DF2": [-2.1, 1.8, 4.6], "r²SCAN+rVV10": [-6.6, -1.9, 1.4], "optB88-vdW": [-2.5, 1.5, 4.3], "range": [4.5, 3.7, 3.2]}, "unbound_at_this_structure_or_too_weakly_bound_for_a_rate_in": ["RPBE"]}, "in_rev-vdW-DF2": {"bonded": "C to 1 Co (×2); O to 1 Si; C to 1 Si; I to 1 Co (×2)", "bonds_to_the_slab_Å": {"C5–Co(s)": [2.23], "O6–Si(s)": [1.73], "C7–Co(s)": [2.16], "C9–Si(s)": [1.97], "I16–Co(s)": [2.69], "I17–Co(s)": [2.65]}, "own_bonds_Å": {"C1–C5": 1.51, "C5–O6": 1.4, "C5–C7": 1.4, "C7–C9": 1.51, "C9–C10": 1.52, "C9–O14": 1.45, "O14–Si15": 1.62, "Si15–I16": 2.53, "Si15–I17": 2.5, "Si15–I18": 2.46}, "bader_charge_e": -1.35, "bader_charges_e": {"C1": 0.03, "C5": 0.42, "O6": -1.3, "C7": -0.12, "C9": -0.07, "C10": 0.0, "O14": -1.36, "Si15": 1.95, "I16": -0.3, "I17": -0.29, "I18": -0.42}, "work_function_eV": {"clean": 5.1, "with_it": 4.22}, "d_band_centre_of_the_bonded_atoms_when_clean_eV": -1.16, "largest_move_of_a_slab_atom_Å": 0.31, "wavenumbers_cm-1": "24 32 37 47 65 70 84 88 102 110 134 160 186 198 220 244 251 265 310 331 342 355 389 447 458 537 565 631 694 807 849 904 960 996 1009 1024 1058 1123 1138 1288 1347 1352 1408 1417 1420 1425 1470 2908 2919 2971 2972 3005 3023 3034", "poses_and_their_eV_above_it_on_the_structures_mesh": [["C to 1 Co (×2); O to 1 Si; C to 1 Si; I to 1 Co (×2)", 0.0], ["C to 1 Co (×2); O to 1 Si; C to 1 Si; I to 1 Co", 0.06], ["C to 1 Si (×2); O to 1 Si; C to 1 Co; I to 1 Co (×2)", 0.24], ["C to 1 Si; O to 1 Si; C to 1 Co (×2)", 0.29]], "structure_Å": "C1 0.00 0.00 2.97; H2 1.05 -0.18 3.23; H3 -0.43 -0.92 2.54; H4 -0.57 0.24 3.89; C5 -0.15 1.17 2.03; O6 -1.45 1.30 1.53; C7 0.76 2.23 2.09; H8 1.65 1.98 2.68; C9 0.56 3.71 1.90; C10 1.54 4.50 2.75; H11 1.42 4.25 3.82; H12 1.42 5.58 2.60; H13 2.58 4.25 2.47; O14 -0.81 4.09 2.20; Si15 -1.61 5.02 3.27; I16 -1.27 7.48 2.79; I17 -3.98 4.52 2.68; I18 -1.18 4.56 5.64; Co(s) 0.98 1.37 0.12; Si(s) -1.32 0.55 -0.03; Si(s) 0.98 3.79 -0.03; Co(s) -1.48 7.60 0.11; Co(s) -3.66 4.56 0.06"}, "run_times": ["a search for a fragment's poses with the learned potential PET-MAD (138 atoms): 2,775 s on 16 vCPUs (Intel Xeon).", "relaxations with a learned potential, and not DFT (138 atoms): 47 s on one shared H100.", "rev-vdW-DF2 relaxation of a slab, 5 runs (120 to 138 atoms): 55 to 487 s each on 16 vCPUs (AMD EPYC, Intel Xeon).", "rev-vdW-DF2 single point on a slab, with a search for lower electronic states, 4 runs (120 to 138 atoms): 70 to 576 s each on 16 vCPUs (AMD EPYC, Intel Xeon).", "r²SCAN+rVV10 single point on a slab, with a search for lower electronic states, 2 runs (120 to 138 atoms): 239 to 317 s each on 16 vCPUs (AMD EPYC).", "optB88-vdW single point on a slab, with a search for lower electronic states, 2 runs (120 to 138 atoms): 33 to 56 s each on 16 vCPUs (AMD EPYC).", "RPBE single point on a slab, with a search for lower electronic states, 2 runs (120 to 138 atoms): 49 to 80 s each on 16 vCPUs (AMD EPYC, Intel Xeon).", "rev-vdW-DF2 force constants of an adsorbate by finite differences in the DFT code, 3 runs (138 atoms): 1,320 to 1,995 s each on 16 vCPUs (AMD EPYC, Intel Xeon)."]}